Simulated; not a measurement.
{"formula": "AlTa(PO4)2(SO4)", "space_group": "Cc", "property": "piezoelectric response", "method": {"name": "r²SCAN, from the Berry phases and stresses of strained cells, the Born charges and the vibrations at Γ, at 0 K", "program": "dft", "known_error": "In our tests of r²SCAN on three crystals like wurtzite, d₃₃ was 2 to 20% from the measured one, and a soft crystal's coefficients, or those whose electrons' and atoms' parts largely cancel, can be much further off."}, "notes": ["The coefficients are the independent ones of one domain, in Voigt's notation, with x along a and y in the plane of a and b. e is for a held strain, and d for a free crystal. Both change sign in the inverted crystal.", "The values leave out spin–orbit coupling.", "The remaining notes are on the crystal's structure and ground state.", "In a wide-gap oxide of Ti, V, Nb, Ta, Mo or W, the gap in r²SCAN is typically 0 to 15% below the measured edge of absorption, by our tests."], "caution": "Some of these results are doubtful; see the notes after them.", "structure": {"cell": {"a": 14.701, "b": 8.468, "c": 8.758, "beta": 124.3}, "sites": [["Al", "4a", -0.003, 0.2479, -0.0013], ["Ta", "4a", 0.217, 0.2587, 0.6467], ["P", "4a", 0.0934, 0.4697, 0.8118], ["P", "4a", 0.4675, 0.4091, 0.8063], ["S", "4a", 0.254, 0.1159, 0.3194], ["O", "4a", 0.0311, 0.3689, 0.8616], ["O", "4a", 0.024, 0.424, 0.1493], ["O", "4a", 0.0717, 0.1712, 0.4741], ["O", "4a", 0.1518, 0.1801, 0.1647], ["O", "4a", 0.1682, 0.3623, 0.7792], ["O", "4a", 0.1822, 0.4319, 0.483], ["O", "4a", 0.2638, 0.1329, 0.4963], ["O", "4a", 0.258, 0.0588, 0.798], ["O", "4a", 0.346, 0.1889, 0.3283], ["O", "4a", 0.3685, 0.3284, 0.7974], ["O", "4a", 0.4696, 0.4182, 0.3427], ["O", "4a", 0.4596, 0.3739, 0.631]], "relaxed_in": "r²SCAN", "starting_structure": "a calculated one from the Materials Project"}, "values": {"largest_longitudinal_e_C_per_m2": null, "largest_longitudinal_d_pC_per_N": null, "largest_shear_d_pC_per_N": null, "size_of_hydrostatic_d_pC_per_N": null, "largest_longitudinal_g_mV_m_per_N": null, "largest_thickness_coupling_k2_percent": null, "largest_shear_thickness_coupling_k2_percent": null, "largest_clamped_film_e31f_C_per_m2": null, "largest_harvesting_figure_GPa": null, "e_C_per_m2": null, "d_pC_per_N": null}, "ground_state": {"method": "r²SCAN", "program": "dft", "energy_above_hull_meV_per_atom": 25, "magnetic_order": "none"}, "notes_on_the_results": {"notes": ["The numbers that follow are only as calculated, and are too unsure to count as results. A small error in the forces would change the coefficients e by more than a quarter, mostly through the vibration at 21 cm⁻¹. That vibration's kinetic energy is 96% O.", "Piezoelectric stress coefficients, with x along a and y in the plane of a and b: e₁₁ = −0.03, e₁₂ = −0.10, e₁₃ = −0.06, e₁₅ = 0.16, e₂₄ = 0.16, e₂₆ = −0.15, e₃₁ = 0.06, e₃₂ = −0.04, e₃₃ = −0.11 and e₃₅ = −0.03 C/m².", "Elastic constants, with the atoms free and no field: C₁₁ = 166, C₁₂ = 64.8, C₁₃ = 55.6, C₂₂ = 217, C₂₃ = 69.3, C₃₃ = 74.1, C₄₄ = 41.2, C₅₅ = 66.1, C₆₆ = 60.9, C₁₅ = −13.1, C₂₅ = −24.8, C₃₅ = −19.2 and C₄₆ = −11.0 GPa.", "The longitudinal e is largest in size along (x, y, z) = (−0.61, 0.69, 0.40), at +0.24 C/m². Of that, +0.02 comes from the electrons with the atoms held, and +0.22 from the atoms' shifts, to which the vibration at 149 cm⁻¹ (56% Ta, 25% O and 12% P, by kinetic energy) gives +0.12.", "A plate's most nearly longitudinal thickness vibration has a coupling k² of up to 0.4%, with the plate's normal along (x, y, z) = (−0.65, −0.65, 0.39). Along it, the static permittivity with the cell held is 8.0, and the stiffness against stretching is 210 GPa. A shear thickness vibration's k² is up to 0.9%, with the normal along b. Its motion is along (x, y, z) = (0.91, 0.00, −0.41), with an e of 0.20 C/m² in size and a stiffness at zero field of 65.8 GPa. The static permittivity along that normal is 8.0.", "In a film that its substrate holds in the plane, the transverse coefficient e₃₁,f, which is the charge on its faces for a stretch in the plane, is up to 0.21 C/m² in size, with the film's normal along (x, y, z) = (0.00, 0.71, 0.70). With that normal, e₃₁,f is −0.21 C/m² for a stretch along (x, y, z) = (−0.26, −0.68, 0.69), against +0.04 for one across that. Of the −0.21, −0.03 comes from the electrons with the atoms held, and −0.18 from the atoms' shifts, to which the vibration at 21 cm⁻¹ (96% O, by kinetic energy) gives −0.11. The harvesting figure e₃₁,f²/ε is up to 0.63 GPa, with the normal along (x, y, z) = (0.00, 0.71, 0.70), where the film's relative permittivity is 8.0.", "The strain coefficients d are too unsure to count one by one, since together they would change by more than a quarter with C₁₁, C₂₂, … C₆₆ each 1 GPa stiffer and the vibrations stiffer by their likely error. Most of that change comes from the vibrations, the lowest of which is at 21 cm⁻¹. The largest longitudinal d is less sensitive, and is 2.8 pC/N in size, with the field along (x, y, z) = (0.07, 0.00, 1.00). A plate's largest voltage coefficient g is less sensitive, and is 38.8 mV m/N in size, with the field along (x, y, z) = (0.04, 0.00, 1.00). The largest shear coefficient is less sensitive, and is 4.0 pC/N in size, with the field along (x, y, z) = (−0.39, 0.29, 0.87). The hydrostatic coefficient, which is the polarisation that an equal pressure on all sides gives, is less sensitive, and is 1.4 pC/N in size.", "The lowest vibration at Γ, at 21 cm⁻¹, is too near zero to tell whether the crystal would distort."]}, "run_times": {"this_property": ["r²SCAN DFPT Γ-point phonons, permittivity and Born charges with their ground state (34 atoms, 3×3×3 k-mesh, further k-points of its own for the field's response): 85 s on 16 vCPUs (AMD EPYC).", "r²SCAN single point with Berry-phase polarisation, 5 runs (34 atoms, 3×3×3 k-mesh): 24 to 27 s each on 4 vCPUs (AMD EPYC), summing to 2.1 min.", "r²SCAN single point with Berry-phase polarisation, 4 runs (34 atoms, 3×3×3 k-mesh): 9 to 13 s each on 16 vCPUs (AMD EPYC), summing to 45 s.", "Together these used 43 vCPU-minutes."]}}